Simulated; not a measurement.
{"formula": "K2BaTa2O7", "space_group": "I4/mmm", "property": "refractive index and optical absorption", "method": {"name": "r²SCAN by independent particles, moved to HSE06's gap, without excitons, local fields, phonons or spin–orbit coupling", "program": "dft", "known_error": "In our tests on 54 crystals with direct gaps over 1.2 eV, it missed the refractive index measured below the gap by 3% on average, while Abbe numbers were about a quarter too high, and absorption near the edge was often only half the measured."}, "notes": ["The onsets share the error of HSE06's gap. In our tests on 25 oxides of early transition metals to which it gave 2 to 4 eV, HSE06 missed the measured gap, mostly an edge of absorption, by 0.4 eV on average, and was usually too wide.", "The remaining notes are on the crystal's structure and ground state.", "The gap in r²SCAN is typically 20 to 30% too narrow, by our tests."], "caution": "Some of these results are doubtful; see the notes after them.", "structure": {"cell": {"a": 4.011, "c": 21.963}, "sites": [["K", "4e", 0, 0, 0.1932], ["Ba", "2a", 0, 0, 0], ["Ta", "4e", 0, 0, 0.401], ["O", "2b", 0, 0, 0.5], ["O", "4e", 0, 0, 0.3171], ["O", "8g", 0, 0.5, 0.0916]], "relaxed_in": "r²SCAN", "starting_structure": "a calculated one, made by putting other elements into a structure from the Materials Project or the Crystallography Open Database and relaxing it with the learned potential PET-OMat"}, "values": {"refractive_index_at_long_wavelengths": 1.96, "electronic_permittivity": 3.86, "refractive_index_at_589_nm": 2.01, "refractive_index_at_589_nm_by_polarisation": {"across c": 1.99, "along c": 2.04}, "birefringence_at_long_wavelengths": 0.043, "birefringence_at_589_nm": 0.042, "abbe_number": 31, "onset_of_direct_absorption_at_1_per_μm_eV": 4.74, "onset_above_band_gap_eV": 1.16, "onset_of_direct_absorption_at_10_per_μm_eV": 4.91, "direct_absorption_at_589_nm_per_μm": 0, "efficiency_of_an_ideal_solar_cell_0.5_μm_thick_by_direct_absorption_percent": 0.0}, "ground_state": {"method": "r²SCAN", "program": "dft", "energy_above_hull_meV_per_atom": 0, "magnetic_order": "none"}, "notes_on_the_results": {"notes": ["Every transition is moved up by 1.00 eV, which makes the least direct gap 3.93 eV, as in HSE06. The band gap in HSE06 is 3.58 eV, and without phonons nothing is absorbed between the two.", "The transition across r²SCAN's least direct gap, at Γ, is weak: its Kane energy 2|p|²/m is 0.07 eV, as a mean over polarisations (0.11 across c and 0.00 along c). That is summed over the 2 transitions within about 0.03 eV of the lowest. The first transition at that point whose mean Kane energy is 1 eV or more lies 0.82 eV higher.", "Direct absorption that is under 1 per μm, but can still matter in a thick piece, begins at the least direct gap of 3.93 eV.", "Some polarisation reaches 1 per μm at 4.74 eV, and at 5.50 eV all of them do, a spread of 0.76 eV. By axis, it is first reached at 4.74 eV across c and 5.50 eV along c.", "Up to 11 eV, the mean ε₂, smoothed by 0.1 eV, has peaks of 5.5 at 7.2 eV and 4.8 at 10.6 eV.", "Spin–orbit coupling, which is left out, narrows the least direct gap by 0.08 eV, and may move the onsets by as much."]}, "run_times": {"this_property": ["HSE06 single point with band energies (12 atoms, 64 k-points, bands at 2 k-points): 20 s on 16 vCPUs (AMD EPYC).", "r²SCAN single point with independent-particle optics (12 atoms, 100 k-points, 50-point k-mesh for the optics, 101 bands, k·p interpolation between the k-points): 42 s on 4 vCPUs (Intel Xeon).", "r²SCAN single point with independent-particle optics (12 atoms, 100 k-points, 1 k-point for the optics, 35 empty bands): 13 s on 4 vCPUs (Intel Xeon).", "Together these used 9.0 vCPU-minutes."]}}